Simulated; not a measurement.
{"material": "amorphous Mg₀.₆Si₀.₄O₁.₀₂N₀.₂₅ on GaN", "family": "amorphous insulators on GaN and silicon carbide", "design": {"channel": "GaN", "host": "Mg", "guest": "Si", "share": 0.4, "nitrogen": 0.2}, "what": "one cell of amorphous Mg₀.₆Si₀.₄O₁.₀₂N₀.₂₅", "formula": "Mg33N14O56Si22", "method": "Quenched from the melt with the learned potential PET-MAD, which also gave the vibrations, and relaxed with its cell in r²SCAN (our DFT code). The gap with vibrations is from one snapshot, so its difference from the gap at rest is noisy. A gap is at Γ. It passes over one filled level for every 20 anions, and up to as many empty ones that are spread over fewer than ten atoms. The optical permittivity is from r²SCAN in VASP.", "check_against_measurements": {"summary": "Barriers for holes were compared with 18 photoemission values from three groups, mostly of simple oxides on GaN. A change of insulator within one group's values was 0.63 eV off, against 1.03 eV for predicting no change, but among the metal oxides alone it was hardly better than predicting no change. Barriers for electrons failed the same check (1.6 eV off, no better than no change), and oxynitrides, the interface's own dipole and the other properties are unchecked.", "properties": {"barrier for holes": {"bar": "missed, with an error in a change of 0.63 eV, where 0.5 was allowed and predicting no change gives 1.03", "least_change_taken_as_resolved": "0.65 eV"}}, "failed": {"barrier for electrons": "an error in a change of 1.63 eV, against a bar of 0.50 and 1.60 for predicting no change"}}, "known_limit": "Against 12 measured cases on GaN and SiC, ten of this method's conduction edges were within about 0.8 eV, as often high as low. MgO's was about 3 eV too low, and that of an oxide of Al and Ti 1.5 eV too high. So a change in the barrier for electrons between insulators was no better than predicting none.", "caveats": ["By our own rule, a cell is partly crystallised if its cations' strongest Bragg peak is over half a perfect crystal's. Glassy ones have 0.15 to 0.4 of it, and some lie between.", "The hybrid's gaps of these glasses can miss those of real films by about 2 eV either way. Silica's is 9.9 eV against a measured 8.9 (Afanas'ev and Stesmans, 2000), and MgO's barriers on GaN are 2.3 eV for holes and 0.1 for electrons, against a measured 1.2 and 2.8 (Supardan and colleagues, 2019)."], "quench_ps": 13.8, "partly_crystallised": false, "density_g_cm3": 2.731, "optical_permittivity_zz": 2.78, "gap_ev": {"r2scan": 3.448, "hse06": 4.34, "dielectric_dependent_pbe0": 6.014, "dielectric_dependent_pbe0_with_vibrations": 6.024}, "cations": {"Mg": {"anions_around": 4.515, "median_bond_angstrom": 2.046}, "Si": {"anions_around": 4.0, "median_bond_angstrom": 1.67}}, "largest_force_left_ev_angstrom": 0.022, "structure_from_learned_potential": {"lattice_angstrom": [[11.481, 0.0, 0.0], [0.0, 11.481, 0.0], [0.0, 0.0, 11.481]], "sites_fractional": [["Mg", 0.5729, 0.5094, 0.5225], ["O", 0.1612, 0.9122, 0.2452], ["O", 0.6578, 0.8413, 0.7416], ["O", 0.1235, 0.4843, 0.7158], ["Mg", 0.3708, 0.5163, 0.9379], ["N", 0.3272, 0.7171, 0.2199], ["O", 0.727, 0.9927, 0.9015], ["Mg", 0.3333, 0.4671, 0.4648], ["Si", 0.652, 0.4335, 0.8864], ["Si", 0.4752, 0.0374, 0.4233], ["Mg", 0.8821, 0.9982, 0.8296], ["O", 0.3723, 0.6237, 0.5364], ["O", 0.543, 0.7442, 0.3644], ["Mg", 0.2486, 0.1514, 0.5911], ["N", 0.1231, 0.0735, 0.0124], ["Si", 0.4094, 0.6239, 0.1427], ["O", 0.565, 0.1795, 0.904], ["N", 0.5658, 0.9597, 0.5063], ["O", 0.4143, 0.6655, 0.0032], ["O", 0.9427, 0.5021, 0.9177], ["N", 0.0828, 0.4972, 0.1574], ["Mg", 0.6659, 0.8351, 0.432], ["O", 0.4197, 0.1524, 0.4943], ["Si", 0.5654, 0.6141, 0.3127], ["O", 0.3475, 0.1328, 0.9129], ["Mg", 0.3261, 0.9018, 0.2108], ["O", 0.72, 0.3605, 0.7833], ["O", 0.6338, 0.2123, 0.5731], ["Si", 0.3595, 0.3495, 0.192], ["O", 0.1988, 0.1352, 0.4118], ["Mg", 0.4274, 0.3979, 0.7351], ["Si", 0.1056, 0.3542, 0.1706], ["O", 0.7817, 0.7259, 0.5157], ["Mg", 0.7737, 0.0223, 0.0715], ["Mg", 0.6899, 0.0801, 0.473], ["O", 0.8418, 0.7151, 0.2488], ["Si", 0.2021, 0.5829, 0.7788], ["Mg", 0.0795, 0.4211, 0.569], ["O", 0.6309, 0.0965, 0.1265], ["O", 0.8889, 0.1142, 0.9729], ["Mg", 0.8538, 0.4712, 0.734], ["Mg", 0.9195, 0.7993, 0.4223], ["Mg", 0.6177, 0.6867, 0.0161], ["O", 0.8048, 0.4965, 0.1693], ["O", 0.0543, 0.7087, 0.3498], ["Mg", 0.0758, 0.5896, 0.0195], ["O", 0.8895, 0.9146, 0.1327], ["Mg", 0.0586, 0.9905, 0.6195], ["O", 0.0072, 0.9595, 0.4604], ["Mg", 0.0746, 0.4122, 0.859], ["O", 0.8482, 0.147, 0.474], ["O", 0.3656, 0.482, 0.128], ["N", 0.1391, 0.7157, 0.7658], ["O", 0.69, 0.5734, 0.882], ["Si", 0.9047, 0.0381, 0.4001], ["O", 0.0214, 0.7304, 0.5658], ["Mg", 0.3916, 0.8281, 0.9522], ["O", 0.2387, 0.3001, 0.1296], ["Mg", 0.1998, 0.9605, 0.4171], ["O", 0.4728, 0.3791, 0.5659], ["O", 0.0152, 0.732, 0.0859], ["O", 0.2272, 0.7881, 0.4701], ["Mg", 0.514, 0.8963, 0.6523], ["O", 0.2162, 0.3271, 0.5229], ["Mg", 0.6445, 0.4175, 0.158], ["N", 0.4196, 0.2164, 0.7088], ["Si", 0.9826, 0.2241, 0.7265], ["Mg", 0.8459, 0.6381, 0.9098], ["O", 0.401, 0.7854, 0.708], ["O", 0.9744, 0.8875, 0.732], ["Si", 0.6199, 0.9163, 0.8541], ["O", 0.7189, 0.2756, 0.2494], ["N", 0.9965, 0.2781, 0.0968], ["O", 0.5729, 0.1143, 0.3423], ["O", 0.3575, 0.9877, 0.0692], ["N", 0.9042, 0.5365, 0.4005], ["O", 0.5612, 0.8408, 0.9558], ["N", 0.4885, 0.2765, 0.1726], ["O", 0.5577, 0.6221, 0.6547], ["O", 0.7878, 0.7379, 0.0269], ["O", 0.9413, 0.0894, 0.2749], ["Si", 0.4953, 0.2375, 0.5829], ["Mg", 0.9065, 0.2555, 0.2739], ["N", 0.0767, 0.3262, 0.3194], ["Si", 0.0062, 0.7475, 0.7106], ["Si", 0.7936, 0.5843, 0.4829], ["Si", 0.4186, 0.6499, 0.6661], ["O", 0.3135, 0.3457, 0.3302], ["O", 0.8592, 0.1469, 0.7435], ["O", 0.0336, 0.2494, 0.8646], ["Si", 0.0185, 0.1753, 0.9926], ["Si", 0.8851, 0.7752, 0.1226], ["O", 0.4749, 0.5228, 0.3718], ["O", 0.7978, 0.9415, 0.3954], ["O", 0.5109, 0.4274, 0.8833], ["O", 0.0835, 0.1471, 0.6697], ["O", 0.7123, 0.3695, 0.0006], ["Si", 0.8196, 0.5736, 0.2829], ["O", 0.5091, 0.9983, 0.7944], ["Si", 0.4607, 0.1358, 0.8214], ["Si", 0.6047, 0.1947, 0.2269], ["Mg", 0.8852, 0.4117, 0.0513], ["Mg", 0.4759, 0.1353, 0.0506], ["O", 0.1572, 0.5532, 0.4715], ["N", 0.9434, 0.3445, 0.6562], ["Si", 0.2574, 0.0303, 0.97], ["N", 0.6941, 0.5667, 0.3688], ["Mg", 0.7934, 0.2581, 0.6097], ["O", 0.2642, 0.9189, 0.8825], ["Mg", 0.0609, 0.5163, 0.3279], ["Mg", 0.7122, 0.6884, 0.6862], ["Mg", 0.1456, 0.7449, 0.2127], ["Mg", 0.7357, 0.2055, 0.8822], ["N", 0.3475, 0.5584, 0.7588], ["O", 0.1944, 0.5278, 0.9163], ["O", 0.8877, 0.6716, 0.748], ["O", 0.2263, 0.9791, 0.6056], ["O", 0.7509, 0.5181, 0.5989], ["Mg", 0.3737, 0.7339, 0.4001], ["N", 0.56, 0.6019, 0.1658], ["Si", 0.1266, 0.6927, 0.4711], ["O", 0.3764, 0.965, 0.3574], ["Mg", 0.2474, 0.8584, 0.7226], ["Mg", 0.0445, 0.9995, 0.1666], ["Si", 0.1944, 0.2723, 0.3905]]}, "structure_after_r2scan": {"lattice_angstrom": [[11.251, 0.123, 0.165], [0.123, 11.317, 0.124], [0.165, 0.124, 11.999]], "sites_fractional": [["Mg", 0.5581, 0.5242, 0.5214], ["O", 0.16, 0.9132, 0.2472], ["O", 0.6626, 0.8501, 0.7382], ["O", 0.1355, 0.4777, 0.7223], ["Mg", 0.3685, 0.5223, 0.9407], ["N", 0.3317, 0.7199, 0.2206], ["O", 0.7306, 0.988, 0.9002], ["Mg", 0.333, 0.4579, 0.4661], ["Si", 0.6479, 0.4378, 0.8978], ["Si", 0.4712, 0.0405, 0.4277], ["Mg", 0.8872, 0.9983, 0.8291], ["O", 0.3895, 0.6182, 0.5442], ["O", 0.546, 0.7477, 0.3521], ["Mg", 0.2399, 0.1471, 0.5813], ["N", 0.116, 0.072, 0.011], ["Si", 0.4104, 0.6219, 0.1448], ["O", 0.5658, 0.1777, 0.9123], ["N", 0.5633, 0.9577, 0.5049], ["O", 0.4142, 0.6653, 0.0108], ["O", 0.9485, 0.5136, 0.9355], ["N", 0.1008, 0.5054, 0.1668], ["Mg", 0.662, 0.8365, 0.423], ["O", 0.4173, 0.1529, 0.5082], ["Si", 0.5661, 0.6145, 0.3049], ["O", 0.3438, 0.1371, 0.9144], ["Mg", 0.3294, 0.9061, 0.2156], ["O", 0.7156, 0.3693, 0.7944], ["O", 0.6373, 0.2111, 0.5724], ["Si", 0.3594, 0.3479, 0.1951], ["O", 0.1926, 0.1317, 0.4164], ["Mg", 0.442, 0.4063, 0.7399], ["Si", 0.1092, 0.3579, 0.1695], ["O", 0.7756, 0.7181, 0.5068], ["Mg", 0.7661, 0.0199, 0.0636], ["Mg", 0.6898, 0.0798, 0.4726], ["O", 0.8426, 0.706, 0.2369], ["Si", 0.2049, 0.5834, 0.7812], ["Mg", 0.0855, 0.4249, 0.5809], ["O", 0.6209, 0.0814, 0.1348], ["O", 0.8798, 0.1262, 0.9755], ["Mg", 0.8325, 0.4712, 0.7151], ["Mg", 0.9188, 0.7973, 0.4261], ["Mg", 0.6216, 0.6869, 0.019], ["O", 0.8102, 0.478, 0.1791], ["O", 0.056, 0.7087, 0.3551], ["Mg", 0.0764, 0.5897, 0.0276], ["O", 0.8824, 0.9164, 0.133], ["Mg", 0.0528, 0.9911, 0.6134], ["O", 0.0107, 0.9554, 0.4599], ["Mg", 0.0712, 0.4183, 0.8637], ["O", 0.8524, 0.143, 0.4748], ["O", 0.3672, 0.4809, 0.1329], ["N", 0.1342, 0.7154, 0.7618], ["O", 0.6844, 0.5773, 0.8962], ["Si", 0.9097, 0.0373, 0.3978], ["O", 0.0209, 0.7262, 0.5646], ["Mg", 0.3906, 0.8316, 0.9691], ["O", 0.2437, 0.2948, 0.1335], ["Mg", 0.1972, 0.9566, 0.4118], ["O", 0.4695, 0.3815, 0.5649], ["O", 0.0261, 0.7407, 0.0899], ["O", 0.233, 0.784, 0.4643], ["Mg", 0.5138, 0.9099, 0.6544], ["O", 0.2085, 0.3233, 0.5138], ["Mg", 0.6428, 0.411, 0.1599], ["N", 0.4322, 0.2249, 0.7177], ["Si", 0.981, 0.2276, 0.7315], ["Mg", 0.8441, 0.6415, 0.9002], ["O", 0.401, 0.7934, 0.699], ["O", 0.9647, 0.8842, 0.7229], ["Si", 0.622, 0.9169, 0.8508], ["O", 0.7214, 0.2616, 0.2412], ["N", 0.0015, 0.287, 0.0913], ["O", 0.5706, 0.1193, 0.3485], ["O", 0.3534, 0.9859, 0.0676], ["N", 0.9059, 0.5313, 0.3944], ["O", 0.5623, 0.8381, 0.9489], ["N", 0.4911, 0.2746, 0.1742], ["O", 0.5671, 0.6242, 0.6617], ["O", 0.7972, 0.7379, 0.0232], ["O", 0.9459, 0.0888, 0.2768], ["Si", 0.4961, 0.2389, 0.5892], ["Mg", 0.9053, 0.2566, 0.2596], ["N", 0.0739, 0.3206, 0.3103], ["Si", 0.0033, 0.7434, 0.703], ["Si", 0.7881, 0.5742, 0.4712], ["Si", 0.4245, 0.6561, 0.6692], ["O", 0.3122, 0.3415, 0.3288], ["O", 0.857, 0.1496, 0.7487], ["O", 0.0285, 0.2534, 0.8636], ["Si", 0.014, 0.1814, 0.9922], ["Si", 0.8879, 0.7751, 0.1192], ["O", 0.4625, 0.5354, 0.3671], ["O", 0.8012, 0.94, 0.3951], ["O", 0.5055, 0.4261, 0.8924], ["O", 0.0818, 0.1445, 0.6754], ["O", 0.7085, 0.3696, 0.0053], ["Si", 0.8234, 0.5656, 0.2795], ["O", 0.5116, 0.004, 0.7963], ["Si", 0.4633, 0.1418, 0.8286], ["Si", 0.6027, 0.1848, 0.2277], ["Mg", 0.8756, 0.411, 0.0471], ["Mg", 0.4732, 0.1376, 0.0537], ["O", 0.1635, 0.5505, 0.4735], ["N", 0.9427, 0.3479, 0.6576], ["Si", 0.2548, 0.0312, 0.97], ["N", 0.6918, 0.5603, 0.3621], ["Mg", 0.8024, 0.2558, 0.5949], ["O", 0.2664, 0.9187, 0.8868], ["Mg", 0.0691, 0.5113, 0.3309], ["Mg", 0.7164, 0.7053, 0.6702], ["Mg", 0.1477, 0.7414, 0.216], ["Mg", 0.7381, 0.208, 0.8798], ["N", 0.354, 0.5669, 0.7639], ["O", 0.1935, 0.5318, 0.9156], ["O", 0.8818, 0.6621, 0.7369], ["O", 0.2236, 0.9739, 0.606], ["O", 0.7422, 0.5004, 0.5793], ["Mg", 0.3778, 0.7169, 0.3975], ["N", 0.5642, 0.5978, 0.1652], ["Si", 0.1289, 0.692, 0.4698], ["O", 0.3754, 0.9772, 0.3551], ["Mg", 0.2446, 0.8638, 0.7317], ["Mg", 0.0417, 0.9966, 0.1646], ["Si", 0.1882, 0.2697, 0.3866]]}, "run_times": ["r²SCAN and HSE06 on the channel's crystal in our DFT code (4 atoms): 11 s on 16 vCPUs (Intel Xeon).", "melt, quench and vibrations of the glass with PET-MAD, 6 runs (125 atoms): 2,626 to 3,524 s each on 4 vCPUs (AMD EPYC).", "r²SCAN relaxation of the glass in our DFT code, 6 runs (125 atoms): 134 to 455 s each on 16 vCPUs (AMD EPYC, Intel Xeon).", "levels of the glass in our DFT code, once with HSE06 and twice with dielectric-dependent PBE0, 6 runs (125 atoms): 234 to 472 s each on 16 vCPUs (AMD EPYC, Intel Xeon).", "melt and quench of the insulator on the channel with PET-MAD, 10 runs (312 atoms): 884 to 1,759 s each on 16 vCPUs (AMD EPYC, Intel Xeon).", "r²SCAN relaxation of the stack in our DFT code, 10 runs (402 atoms): 502 to 1,183 s each on 16 vCPUs (AMD EPYC, Intel Xeon)."]}